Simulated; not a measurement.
{"formula": "Mg11Mn2O13", "space_group": "Immm", "property": "magnetic ordering temperature, exchange couplings and magnons", "method": {"name": "r²SCAN linear response, with a classical Monte Carlo", "program": "The DFT code and UppASD 6.0.2"}, "notes": ["The spins are turned slightly, with all the electrons free to relax, and the energy is mapped on E = −Σ J e·e over pairs of unit vectors, so a positive J favours parallel spins.", "The response leaves out the U with which the crystal was relaxed.", "The Curie–Weiss temperature is much rougher than an ordering temperature, and can have the wrong sign where couplings compete.", "A coupling's neighbours are the number of such pairs that an atom of its first site has, on average.", "With the same couplings, quantum spins S would have mean-field and Curie–Weiss temperatures (S + 1)/S times as large as these classical ones.", "The remaining notes are on the crystal's structure and ground state.", "In our tests on oxides of divalent Mn or Ni, the gap in r²SCAN with a U was mostly too narrow, by up to 1.8 eV.", "r²SCAN+U can choose the wrong magnetic order, or give one to a crystal that really has none."], "caution": "Some of these results are doubtful; see the notes after them.", "values": {"neel_temperature_K": 118, "mean_field_temperature_K": 272, "curie_weiss_temperature_K": -269, "model_keeps_the_order": true, "magnon_bandwidth_meV": 29, "fastest_magnon_speed_km_per_s": 13, "mean_spins_with_what_they_induce_μB": {"Mn": 4.95}, "chief_couplings": [{"pair": "Mn–Mn", "distance_Å": 3.0, "neighbours": 2, "spins": "opposed", "J_meV": -17.6}, {"pair": "Mn–Mn", "distance_Å": 4.25, "neighbours": 2, "spins": "opposed", "J_meV": -17.3}, {"pair": "Mn–Mn", "distance_Å": 5.99, "neighbours": 2, "spins": "parallel", "J_meV": 0.09}]}, "structure": {"cell": {"a": 2.995, "b": 4.248, "c": 39.133}, "sites": [["Mg", "2a", 0, 0, 0], ["Mg", "4i", 0, 0, 0.0755], ["Mg", "4i", 0, 0, 0.2314], ["Mg", "4i", 0, 0, 0.3072], ["Mg", "4i", 0, 0, 0.3861], ["Mg", "4i", 0, 0, 0.4621], ["Mn", "4i", 0, 0, 0.1534], ["O", "2d", 0.5, 0, 0.5], ["O", "4j", 0.5, 0, 0.0377], ["O", "4j", 0.5, 0, 0.1123], ["O", "4j", 0.5, 0, 0.1946], ["O", "4j", 0.5, 0, 0.2695], ["O", "4j", 0.5, 0, 0.3467], ["O", "4j", 0.5, 0, 0.4239]], "relaxed_in": "r²SCAN+U (U = 1.7 eV on Mn)", "starting_structure": "a calculated one from the Materials Project"}, "ground_state": {"method": "r²SCAN+U", "program": "dft", "energy_above_hull_meV_per_atom": 13, "magnetic_order": "antiferromagnetic"}, "notes_on_the_results": {"notes": ["In this calculation it is an insulator.", "All of one atom's couplings add up to: Mn +70.3 meV. In such a sum each counts as positive where it favours this order. The model fades them out between 7 and 14 Å, and each sum is of the faded ones, though the chief couplings are given whole. In the model, parallel spins lie 70 meV per spin above this order, with the structure held.", "In the model this order is stable against every small turn, so no spiral, canting or other order lies lower.", "In one direction its order has next to no stiffness, since its layers or chains are hardly coupled or since couplings cancel, and a lone layer or chain of such spins never quite orders. So the Monte Carlo's figure is only an estimate: the temperature at which the order spreads across the finite sample that was simulated, or across one of its layers. Whether and where the real crystal orders would depend on its anisotropy and on quantum fluctuations, which are left out.", "The magnons are from linear spin-wave theory without anisotropy. The long waves' speed in the slowest direction couldn't be settled.", "The response is on a k-mesh of 60 points, with a smearing of 0.05 eV.", "For Cr, Mn, Fe and Ni, r²SCAN's couplings are usually too strong (judging by Alaei et al., arXiv:2504.15764). Classical spins order too low, which partly hides that in the temperature."]}, "run_times": {"this_property": ["r²SCAN single point (52 atoms, 42 k-points, spin-polarised, light settings): 19 s on 16 vCPUs (AMD EPYC).", "r²SCAN single point with exchange couplings (52 atoms, 60 k-points, spin-polarised): 2.9 min on 16 vCPUs (Intel Xeon).", "UppASD, classical Heisenberg Monte Carlo temperature scan with the model's ground state and spin waves (4 spins and 186 couplings per cell, supercells of some thousands of spins): 2.8 min on 2 vCPUs (AMD EPYC).", "Together these used 57 vCPU-minutes."]}}